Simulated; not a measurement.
{"formula": "Sc3VRu4", "space_group": "P4/mmm", "property": "plasma frequency and Fermi velocity", "method": {"name": "r²SCAN", "program": "The DFT code and BoltzTraP2 26.3.1", "known_error": "In our tests on 28 metals, its plasma frequencies missed the measured ones by 13% in the median and were mostly too high, most of all in the magnets Fe and FeSn, at 1.7 and 2.6 times the measured."}, "notes": ["BoltzTraP2 interpolated the bands from 396 irreducible k-points. The sums over the Fermi surface are at 300 K, without spin–orbit coupling. The plasma frequency is Drude's, unscreened. All electrons are taken to have one mean free path λ, which isn't calculated. Correlations that make electrons heavier are left out."], "values": {"plasma_frequency_eV": 5.37, "rms_fermi_velocity_1e5_m_per_s": 6.62, "resistivity_times_mean_free_path_1e-16_ohm_m2": 12.0, "lowest_plasma_frequency_eV": 3.99, "highest_plasma_frequency_eV": 5.95, "resistivity_times_mean_free_path_along_best_axis_1e-16_ohm_m2": 9.71, "resistivity_times_mean_free_path_along_worst_axis_1e-16_ohm_m2": 22.3}, "structure": {"cell": {"a": 3.121, "c": 12.727}, "sites": [["Sc", "1a", 0, 0, 0], ["Sc", "2g", 0, 0, 0.2515], ["V", "1b", 0, 0, 0.5], ["Ru", "2h", 0.5, 0.5, 0.1285], ["Ru", "2h", 0.5, 0.5, 0.3894]], "relaxed_in": "r²SCAN", "starting_structure": "a calculated one from the Alexandria database"}, "ground_state": {"method": "r²SCAN", "program": "dft", "energy_above_hull_meV_per_atom": 9, "magnetic_order": "none"}, "notes_on_the_results": {"notes": ["The plasma frequency is 5.95 eV in the ab plane and 3.99 along c, with a root mean square of 5.37. On their own k-mesh, these sums have 0.39 states per eV and atom at the Fermi level.", "The resistivity times λ is 9.71 × 10⁻¹⁶ Ω m² in the ab plane and 22.3 along c, with a harmonic mean of 12.0."]}, "run_times": {"this_property": ["r²SCAN single point with band energies, 2 runs (8 atoms, 507 k-points): 15 s (bands at 77 k-points) and 23 s (bands at 180 k-points) on 4 vCPUs (AMD EPYC).", "r²SCAN single point with band energies, 3 runs (8 atoms, 507 k-points): from 8 s (bands at 320 k-points) to 12 s (bands at 396 k-points) on 16 vCPUs (AMD EPYC), summing to 29 s.", "BoltzTraP2, band interpolation and Boltzmann transport, 3 runs (8 atoms, 7 bands): from 10 s (77 irreducible k-points) to 15 s (396 irreducible k-points) on 4 vCPUs (AMD EPYC), summing to 36 s.", "Together these used 13 vCPU-minutes."]}}